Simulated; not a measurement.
{"formula": "CsErTa6Br18", "space_group": "P-31c", "property": "Bader charges", "method": {"name": "r²SCAN+rVV10, with Bader's analysis of the density", "program": "our DFT code", "known_error": "In our tests on ten compounds of lanthanides with 4f in the core, our DFT code's charge on the lanthanide was 0.03 to 0.08 e higher than VASP's, and no other element's differed by more."}, "notes": ["Sites are numbered by element in the order of the structure's list, and are given only where an element's atoms differ by 0.05 e or more.", "A Bader charge is not an oxidation state: in a salt it's usually smaller, and in an alloy it also counts how the atoms share the space.", "Our own script averages the atoms' charges, and gives any maximum of the density on a bond between two like atoms of a non-metal or metalloid to those atoms.", "The values leave out spin–orbit coupling.", "The remaining notes are on the crystal's structure and ground state.", "Er is calculated as trivalent, with its 4f electrons held in the core, so their moment and levels are left out. Its PAW file is pslibrary's, regenerated with an added f projector that was set by agreement with VASP.", "The gap of a halide in r²SCAN+rVV10 is typically 25 to 35% too narrow, by our tests.", "The ground state's values with spin–orbit coupling are our DFT code's without it, plus the changes that VASP finds in r²SCAN, since our DFT code can't add it with our PAW files that hold 4f electrons in the core."], "values": {"mean_charges_e": {"Cs": 0.89, "Er": 2.04, "Ta": 1.27, "Br": -0.59}, "charges_of_unlike_sites_e": {"Br1": -0.55, "Br2": -0.68, "Br3": -0.53}, "mean_basin_volumes_Å3": {"Cs": 41.6, "Er": 15.5, "Ta": 14.7, "Br": 32.2}}, "structure": {"cell": {"a": 9.666, "c": 18.075}, "sites": [["Cs", "2c", "1/3", "2/3", 0.25], ["Er", "2d", "2/3", "1/3", 0.25], ["Ta", "12i", 0.0371, 0.188, 0.565], ["Br", "12i", 0.0448, 0.235, 0.338], ["Br", "12i", 0.0823, 0.4499, 0.6615], ["Br", "12i", 0.1444, 0.4237, 0.0009]], "relaxed_in": "r²SCAN+rVV10", "starting_structure": "a calculated one from the Materials Project"}, "ground_state": {"method": "r²SCAN+rVV10", "program": "our DFT code", "energy_above_hull_meV_per_atom": 0, "magnetic_order_without_4f_moments": "none"}, "run_times": {"this_property": ["Our DFT code, r²SCAN+rVV10 single point with Bader charges (52 atoms, 32 k-points): 68 s on 16 vCPUs (AMD EPYC)."]}}